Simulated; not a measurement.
{"material": "amorphous InGaZnO₄", "defect": "Os in place of In", "method": "These results are calculated by density functional theory, in the hybrid HSE06 unless a key names another functional. The film is modelled by 6 periodic cells, with no surface, which were chosen from 8 for a low energy and a wide gap. First the learned potential PET-MAD-S 1.6 quenched them from the melt at about 60 K/ps, with springs to keep hot anions from pairing. r²SCAN then aged each by keeping whichever of over 100 local disturbances lowered it, and r²SCAN+rVV10 relaxed it to zero stress. Plain r²SCAN then relaxed its atoms once more. Each site is a random In atom of a cell. The film only relaxes about the defect, and isn't melted or annealed with it, so an impurity that was there during growth may be bonded otherwise. Our plane-wave PAW DFT code relaxed each charge at fixed volume and spin, first in r²SCAN (500 eV) from distorted starts and from the neighbouring charges' structures, and then in HSE06 (450 eV) from the best of those, at the k-point (¼, ¼, ¼), with Γ too for the band edges. Spin–orbit coupling and zero-point motion are left out. Charged cells have Kumagai and Oba's correction, and vertical levels that of Gake et al., both in our own code, with the film's dielectric constants from perturbation theory in r²SCAN, at Γ in one to three of its cells.", "known_error": "In our tests, mostly on vacancies, H and main-group guests in oxides and nitrides, a site's thermodynamic level in HSE06 moved by 0.05 eV in VASP at the same structures (root mean square), by 0.2 in a cell four times as large, and by 0.2 with 60% more starts, which moved a mean of six sites by 0.1. Most hardly moved, and a few by 1 eV or more. Those starts moved HSE06's vertical levels by 0.4 eV, and formation energies in both HSE06 and r²SCAN by 0.2, apart from two sites in Si₃N₄. Where we compared them, HSE06's gaps of such cells lay from about 1.5 eV under measured ones (SiO₂ and AlN) to about 1 over (Nb₂O₅), so whether a level near an edge is in a real film's gap isn't settled.", "check_against_measurements": "In HSE06, eleven vertical levels in amorphous oxides were 0.9 eV from measured absorption, photoemission and detrapping energies (root mean square), which misses our bar of 0.6, though an absorption also has the attraction that these leave out. The error in a change was 1.2 eV, against 2.1 for predicting none. HSE06's thermodynamic levels in two silicate glasses failed against redox potentials in melts: under 80% of pairs were in order, and changes were worse than predicting none. A melt compensates each charge and these cells don't, and the errors follow the defect's charge, by about 1 eV for each unit.", "definitions": "A level is the Fermi level at which two relaxed charges are equal in energy, whatever barrier lies between them. A vertical level keeps the atoms of its first charge, and has no attraction between electron and hole. Each method's edges are its own highest filled and lowest empty levels of the same cell with nothing added. They can be tail states, and they and the film's own traps can lie on the miscoordinated atoms that a fast quench leaves. U is the level at which a charge gains an electron less that at which it loses one. It is given only at sites where every carrier is on or beside the defect, and the spin on the Os changes in both steps with no bond between anions made or broken, so its mean needn't be the difference of the mean levels. A carrier counts as spread if under about half of it lies in a sphere of 15 atoms' volume. So small a cell can't hold a shallow, hydrogen-like state. A state with no unpaired electron is spin-restricted. Each method has its own state of each charge, which is the lowest that it found, except that one with a spread carrier has to be 0.7 eV lower to count, and one with a carrier trapped elsewhere 0.5 eV. Charges that weren't tried can be lower, as the film itself can trap further carriers. A bond is any contact within 0.45 Å of the covalent radii's sum that no third atom bridges at over 80°. Formation energies have the Fermi level at the method's own valence edge, and exchange atoms with hcp Os and tetragonal In. They leave out what the glass itself gained, where undoing the defect shows a gain. If the Os held all the change, its formal valence would be the charge plus 3. An atom's spin or share is that in its Voronoi cell.", "charges_tried": ["+3", "+2", "+1", "0", "−1"], "site": "3 of 6", "place_angstrom": [2.09, 1.77, 6.79], "bonds_of_the_In_that_was_there_in_r2scan": "O at 2.13, O at 2.14, O at 2.17, O at 2.19, O at 2.20, O at 2.23 Å", "the_host_cells_atoms_by_number_of_bonds_in_r2scan": {"Ga": {"4": 9, "5": 6}, "In": {"5": 5, "6": 10}, "O": {"3": 24, "4": 36}, "Zn": {"4": 10, "5": 5}}, "structure_before_relaxing_made_from_the_r2scan_host": {"lattice_angstrom": [[11.193, -0.262, -0.136], [-0.263, 10.803, -0.078], [-0.131, -0.079, 10.673]], "positions_angstrom": {"Ga1": [0.13, 7.38, 0.63], "Ga2": [2.57, 9.74, 6.59], "Ga3": [3.86, 1.04, 4.49], "Ga4": [5.54, 6.13, 0.78], "Ga5": [6.96, 1.76, 7.5], "Ga6": [9.32, 9.32, 11.38], "Ga7": [7.17, 3.53, 2.09], "Ga8": [4.3, 9.15, 3.38], "Ga9": [9.48, 0.46, 6.67], "Ga10": [1.56, 3.1, 3.45], "Ga11": [9.74, 8.74, 3.86], "Ga12": [3.21, 8.13, 0.65], "Ga13": [6.94, 7.1, 3.56], "Ga14": [5.36, 2.3, 10.32], "Ga15": [8.97, 8.47, 6.85], "In16": [7.76, 2.2, 4.61], "In17": [4.68, 3.79, 7.03], "In18": [1.55, 6.71, 3.29], "In19": [4.29, 6.9, 5.77], "In20": [10.52, 3.91, 1.05], "In21": [4.56, 4.21, 3.6], "In22": [0.8, 10.43, 9.0], "In23": [10.08, 5.67, 8.34], "In24": [3.47, 1.12, 1.37], "In25": [7.38, 5.16, 6.05], "In26": [1.71, 4.87, 6.41], "In27": [4.36, 10.01, 8.98], "In28": [6.05, 9.75, 5.97], "In29": [10.47, 2.58, 8.89], "O30": [6.67, 5.79, 10.16], "O31": [5.87, 8.57, 9.52], "O32": [6.16, 5.68, 4.44], "O33": [0.9, 1.2, 2.87], "O34": [2.98, 0.22, 8.07], "O35": [9.38, 7.53, 10.98], "O36": [10.04, 7.03, 6.79], "O37": [8.85, 4.21, 4.88], "O38": [2.71, 8.86, 9.72], "O39": [5.22, -0.16, 4.45], "O40": [5.42, 5.82, 7.2], "O41": [2.51, 4.77, 2.8], "O42": [8.6, 4.72, 1.95], "O43": [3.66, 4.84, 5.39], "O44": [9.15, 9.92, 8.02], "O45": [8.77, 7.16, 3.83], "O46": [5.62, 4.69, 1.85], "O47": [3.22, 7.77, 4.12], "O48": [0.42, 6.83, 9.6], "O49": [-0.2, 3.56, 3.12], "O50": [3.35, 2.34, 3.22], "O51": [8.77, 1.85, 7.92], "O52": [-0.13, 6.12, 1.99], "O53": [9.45, 4.27, 9.84], "O54": [0.45, 5.91, 4.91], "O55": [8.03, 5.49, 7.95], "O56": [7.86, 10.2, 0.2], "O57": [9.86, 1.55, 5.19], "O58": [4.2, 8.91, 6.79], "O59": [9.37, 9.59, 5.44], "O60": [5.9, 2.95, 8.68], "O61": [3.92, 3.08, 0.32], "O62": [7.15, 2.77, 0.35], "O63": [11.04, 4.04, 7.35], "O64": [5.83, 8.32, 4.36], "O65": [7.58, 0.6, 5.98], "O66": [0.3, 1.29, 7.91], "O67": [6.65, 3.17, 6.26], "O68": [9.58, 9.92, 2.47], "O69": [3.78, 6.37, 0.36], "O70": [10.19, 1.86, 0.18], "O71": [6.25, 0.13, 8.1], "O72": [2.97, 10.47, 2.74], "O73": [1.63, 8.0, 1.54], "O74": [8.46, 1.89, 2.61], "O75": [1.28, 3.08, 5.32], "O76": [-0.26, 9.97, 10.75], "O77": [1.03, 9.05, 7.35], "O78": [1.89, 1.07, 10.51], "O79": [2.33, 6.77, 6.89], "O80": [4.07, 2.02, 6.03], "O81": [2.71, 3.54, 7.93], "O82": [0.37, 8.59, 4.12], "O83": [4.63, 8.82, 1.57], "O84": [7.16, 8.22, 7.02], "O85": [6.14, 2.79, 3.45], "O86": [6.78, 7.31, 1.72], "O87": [5.08, 0.62, 0.07], "O88": [1.14, 3.99, 0.0], "O89": [2.34, 0.1, 5.33], "Zn90": [9.83, 5.36, 3.58], "Zn91": [2.28, 2.82, 9.67], "Zn92": [7.39, 9.79, 8.87], "Zn93": [10.49, 3.36, 5.53], "Zn94": [0.44, 1.03, 1.0], "Zn95": [2.74, 4.76, 0.84], "Zn96": [8.29, 6.26, 0.84], "Zn97": [6.44, 6.92, 8.48], "Zn98": [6.34, 9.05, 0.74], "Zn99": [7.48, 4.16, 9.4], "Zn100": [1.2, 10.24, 3.52], "Zn101": [8.39, 1.27, 0.77], "Zn102": [10.22, 1.29, 3.25], "Zn103": [0.48, 7.66, 5.94], "Zn104": [1.86, 7.53, 8.55], "Os105": [2.09, 1.77, 6.79]}}, "gap_in_hse06_ev": 2.7, "gap_in_r2scan_ev": 1.5, "levels": [{"charges": "+3/+2", "above_valence_edge_in_hse06_ev": 0.58, "below_conduction_edge_in_hse06_ev": 2.12, "above_valence_edge_in_r2scan_ev": -0.01}, {"charges": "+2/+1", "above_valence_edge_in_hse06_ev": 2.1, "below_conduction_edge_in_hse06_ev": 0.6, "above_valence_edge_in_r2scan_ev": 1.41}, {"charges": "+1/0", "above_valence_edge_in_hse06_ev": 3.0, "below_conduction_edge_in_hse06_ev": -0.3, "above_valence_edge_in_r2scan_ev": 2.13, "notes_on_hse06": ["Here it lies above the conduction edge, so charge 0 is at best metastable."]}, {"charges": "0/−1", "above_valence_edge_in_hse06_ev": 3.94, "below_conduction_edge_in_hse06_ev": -1.24, "above_valence_edge_in_r2scan_ev": 2.81, "notes_on_hse06": ["Here it lies above the conduction edge, so charge −1 is at best metastable."]}], "vertical_levels": [{"from_charge": "+3", "to_charge": "+2", "above_valence_edge_in_hse06_ev": 1.67, "below_conduction_edge_in_hse06_ev": 1.03}, {"from_charge": "+2", "to_charge": "+3", "above_valence_edge_in_hse06_ev": -0.36, "below_conduction_edge_in_hse06_ev": 3.06, "notes_on_hse06": ["Here it lies within the valence band."]}, {"from_charge": "+2", "to_charge": "+1", "above_valence_edge_in_hse06_ev": 2.92, "below_conduction_edge_in_hse06_ev": -0.22, "notes_on_hse06": ["Here it lies within the conduction band."]}, {"from_charge": "+1", "to_charge": "+2", "above_valence_edge_in_hse06_ev": 1.25, "below_conduction_edge_in_hse06_ev": 1.45}, {"from_charge": "0", "to_charge": "+1", "above_valence_edge_in_hse06_ev": 1.92, "below_conduction_edge_in_hse06_ev": 0.78}, {"from_charge": "−1", "to_charge": "0", "above_valence_edge_in_hse06_ev": 2.96, "below_conduction_edge_in_hse06_ev": -0.26, "notes_on_hse06": ["Here it lies within the conduction band."]}], "u_by_charge_in_hse06_ev": {"+2": 1.51, "+1": 0.91, "0": 0.93}, "states_in_hse06": [{"charge": "+3", "unpaired_electrons": 2, "carriers": "on or beside the defect", "lowest_of_the_charges_tried_at_fermi_levels": "below 0.58 eV", "formation_energy_in_r2scan_ev": 0.12, "correction_included_in_hse06_ev": 1.3, "bonds_of_the_added_Os": "O at 1.80, O at 1.87, O at 1.88, O at 1.97, O at 1.99, O at 2.01 Å", "atoms_with_most_spin": [{"atom": "Os105", "spin": 1.29}, {"atom": "O80", "spin": 0.15, "from_the_added_atom_angstrom": 1.9, "bonds": "Os at 1.88, Ga at 1.90, In at 2.21 Å"}, {"atom": "O75", "spin": 0.1, "from_the_added_atom_angstrom": 2.0, "bonds": "Ga at 1.91, Os at 1.97, In at 2.15 Å"}, {"atom": "O89", "spin": 0.1, "from_the_added_atom_angstrom": 1.8, "bonds": "Os at 1.80, Ga at 2.07, Zn at 2.30 Å"}], "other_minima": [{"uncorrected_energy_over_this_in_hse06_ev": 0.3, "unpaired_electrons": 0}, {"uncorrected_energy_over_this_in_hse06_ev": 0.64, "unpaired_electrons": 4, "carriers": "some trapped elsewhere in the film"}], "unpaired_electrons_tried_in_either_method": [0, 2, 4], "starts": {"HSE06": 3, "r²SCAN": 20}, "largest_force_ev_per_angstrom": 0.017, "relaxed_positions_of_atoms_that_moved_over_0.15_angstrom": {"Ga2": [2.86, 9.7, 6.41], "Ga3": [4.15, 1.26, 4.35], "Ga4": [5.58, 5.99, 0.89], "Ga7": [7.43, 3.61, 1.85], "Ga9": [9.14, 0.36, 6.42], "Ga10": [1.27, 2.6, 3.62], "Ga13": [6.88, 7.29, 3.63], "In16": [7.48, 2.27, 4.55], "In19": [4.15, 6.77, 5.95], "In20": [10.69, 3.94, 1.03], "In22": [1.07, 10.27, 9.07], "In24": [3.57, 1.24, 1.39], "In25": [7.22, 5.26, 6.09], "In26": [1.54, 4.75, 6.29], "In28": [6.01, 9.6, 6.11], "O32": [5.93, 6.02, 4.6], "O33": [0.74, 0.96, 2.86], "O34": [3.06, 0.3, 7.92], "O35": [9.48, 7.56, 11.1], "O36": [10.14, 7.11, 6.88], "O37": [8.61, 4.25, 4.82], "O39": [4.47, -0.38, 5.26], "O40": [5.34, 5.73, 7.35], "O41": [3.01, 5.4, 2.67], "O42": [8.81, 4.78, 1.87], "O43": [3.57, 4.72, 5.46], "O44": [8.99, 9.97, 7.85], "O46": [5.86, 4.56, 2.05], "O47": [3.15, 7.97, 4.44], "O49": [-0.25, 3.41, 3.09], "O50": [3.05, 2.52, 3.19], "O51": [8.76, 1.87, 7.69], "O52": [0.07, 6.09, 1.98], "O57": [9.61, 1.55, 5.06], "O58": [4.28, 8.68, 7.1], "O59": [9.23, 9.54, 5.36], "O62": [7.24, 2.81, 0.16], "O64": [6.03, 8.85, 4.11], "O65": [7.3, 0.61, 5.86], "O66": [0.67, 1.41, 8.02], "O67": [6.48, 3.2, 6.21], "O69": [3.92, 6.41, 0.23], "O72": [3.17, 10.74, 2.96], "O73": [1.67, 8.16, 1.58], "O74": [8.15, 2.01, 2.56], "O75": [1.15, 2.78, 5.51], "O76": [-0.3, 10.04, 10.6], "O77": [1.32, 9.05, 7.29], "O79": [2.23, 6.55, 6.95], "O80": [3.73, 2.04, 6.03], "O81": [2.6, 3.22, 7.84], "O83": [4.55, 8.91, 1.68], "O84": [7.15, 7.98, 6.88], "O85": [5.53, 2.31, 3.72], "O89": [1.86, 0.27, 5.59], "Zn93": [10.05, 3.3, 5.73], "Zn100": [1.29, 10.14, 3.43], "Zn102": [9.96, 1.13, 3.18], "Os105": [2.07, 1.6, 6.78]}}, {"charge": "+2", "unpaired_electrons": 3, "carriers": "on or beside the defect", "lowest_of_the_charges_tried_at_fermi_levels": "above 0.58 eV and below 2.10 eV", "formation_energy_in_r2scan_ev": 0.12, "correction_included_in_hse06_ev": 0.59, "bonds_of_the_added_Os": "O at 1.90, O at 1.91, O at 1.98, O at 1.98, O at 1.99, O at 2.00 Å", "atoms_with_most_spin": [{"atom": "Os105", "spin": 2.02}, {"atom": "O89", "spin": 0.22, "from_the_added_atom_angstrom": 1.9, "bonds": "Os at 1.91, Ga at 1.94, Zn at 2.04 Å"}, {"atom": "O80", "spin": 0.16, "from_the_added_atom_angstrom": 1.9, "bonds": "Ga at 1.86, Os at 1.90, In at 2.19 Å"}, {"atom": "O66", "spin": 0.14, "from_the_added_atom_angstrom": 2.0, "bonds": "Os at 2.00, In at 2.16, In at 2.21 Å"}], "unpaired_electrons_tried_in_either_method": [1, 3], "starts": {"HSE06": 1, "r²SCAN": 15}, "largest_force_ev_per_angstrom": 0.019, "relaxed_positions_of_atoms_that_moved_over_0.15_angstrom": {"Ga2": [2.83, 9.78, 6.39], "Ga3": [4.16, 1.27, 4.33], "Ga4": [5.58, 5.99, 0.87], "Ga7": [7.41, 3.59, 1.85], "Ga9": [9.17, 0.36, 6.44], "Ga10": [1.27, 2.64, 3.62], "Ga13": [6.88, 7.29, 3.6], "In16": [7.48, 2.27, 4.54], "In19": [4.13, 6.8, 5.95], "In20": [10.67, 3.93, 1.01], "In22": [0.99, 10.35, 9.0], "In25": [7.23, 5.26, 6.07], "In26": [1.54, 4.78, 6.29], "In28": [6.01, 9.61, 6.09], "O32": [5.94, 6.01, 4.57], "O33": [0.72, 0.99, 2.88], "O34": [3.08, 0.36, 7.93], "O37": [8.62, 4.25, 4.81], "O39": [4.52, -0.38, 5.21], "O40": [5.34, 5.74, 7.32], "O41": [3.01, 5.42, 2.66], "O42": [8.79, 4.76, 1.84], "O44": [8.97, 9.94, 7.86], "O46": [5.85, 4.56, 2.03], "O47": [3.16, 7.97, 4.41], "O50": [3.04, 2.54, 3.15], "O51": [8.74, 1.85, 7.72], "O52": [0.03, 6.1, 1.98], "O53": [9.56, 4.2, 9.77], "O57": [9.61, 1.55, 5.06], "O58": [4.24, 8.71, 7.07], "O59": [9.23, 9.54, 5.35], "O62": [7.23, 2.79, 0.15], "O64": [6.04, 8.85, 4.08], "O65": [7.32, 0.6, 5.86], "O66": [0.55, 1.35, 8.01], "O67": [6.5, 3.21, 6.2], "O69": [3.93, 6.41, 0.21], "O72": [3.17, 10.76, 2.95], "O74": [8.15, 2.0, 2.55], "O75": [1.16, 2.82, 5.5], "O76": [-0.31, 10.03, 10.6], "O77": [1.31, 9.06, 7.31], "O79": [2.22, 6.57, 6.96], "O80": [3.77, 2.08, 5.96], "O81": [2.59, 3.28, 7.87], "O83": [4.54, 8.91, 1.66], "O84": [7.13, 7.97, 6.85], "O85": [5.54, 2.33, 3.68], "O89": [1.91, 0.22, 5.56], "Zn93": [10.1, 3.3, 5.68], "Zn102": [9.96, 1.14, 3.18]}}, {"charge": "+1", "unpaired_electrons": 2, "carriers": "on or beside the defect", "lowest_of_the_charges_tried_at_fermi_levels": "above 2.10 eV", "formation_energy_in_r2scan_ev": 1.53, "correction_included_in_hse06_ev": 0.15, "bonds_of_the_added_Os": "O at 1.91, O at 1.98, O at 2.02, O at 2.03, O at 2.08, O at 2.08 Å", "atoms_with_most_spin": [{"atom": "Os105", "spin": 1.44}, {"atom": "O80", "spin": 0.15, "from_the_added_atom_angstrom": 1.9, "bonds": "Ga at 1.86, Os at 1.91, In at 2.17 Å"}, {"atom": "O66", "spin": 0.13, "from_the_added_atom_angstrom": 2.0, "bonds": "Os at 2.02, In at 2.13, In at 2.19 Å"}, {"atom": "O89", "spin": 0.1, "from_the_added_atom_angstrom": 2.0, "bonds": "Ga at 1.88, Zn at 1.97, Os at 1.98 Å"}], "unpaired_electrons_tried_in_either_method": [0, 2, 4], "starts": {"HSE06": 1, "r²SCAN": 15}, "largest_force_ev_per_angstrom": 0.015, "relaxed_positions_of_atoms_that_moved_over_0.15_angstrom": {"Ga2": [2.81, 9.82, 6.43], "Ga3": [4.14, 1.26, 4.35], "Ga4": [5.58, 5.98, 0.87], "Ga7": [7.4, 3.58, 1.86], "Ga9": [9.18, 0.37, 6.45], "Ga10": [1.27, 2.64, 3.63], "Ga13": [6.9, 7.29, 3.6], "In16": [7.49, 2.27, 4.55], "In19": [4.13, 6.81, 5.94], "In20": [10.67, 3.92, 1.01], "In22": [1.0, 10.39, 8.99], "In24": [3.55, 1.25, 1.38], "In25": [7.24, 5.25, 6.07], "In26": [1.56, 4.77, 6.34], "In28": [6.0, 9.61, 6.08], "O32": [5.98, 6.01, 4.57], "O33": [0.71, 0.99, 2.88], "O34": [3.11, 0.32, 7.98], "O37": [8.64, 4.24, 4.81], "O39": [4.56, -0.38, 5.2], "O40": [5.34, 5.74, 7.32], "O41": [3.0, 5.39, 2.64], "O42": [8.78, 4.76, 1.84], "O44": [8.98, 9.94, 7.86], "O46": [5.85, 4.55, 2.03], "O47": [3.2, 7.93, 4.35], "O50": [3.04, 2.54, 3.14], "O51": [8.72, 1.83, 7.74], "O52": [0.02, 6.08, 1.98], "O57": [9.61, 1.54, 5.05], "O58": [4.23, 8.72, 7.05], "O59": [9.24, 9.55, 5.36], "O62": [7.23, 2.79, 0.16], "O63": [10.91, 4.01, 7.28], "O64": [6.07, 8.85, 4.08], "O65": [7.33, 0.6, 5.87], "O66": [0.52, 1.35, 8.01], "O67": [6.51, 3.21, 6.21], "O69": [3.94, 6.4, 0.21], "O72": [3.18, 10.76, 2.94], "O74": [8.15, 1.99, 2.56], "O75": [1.12, 2.89, 5.48], "O76": [-0.3, 10.04, 10.61], "O77": [1.26, 9.05, 7.35], "O79": [2.22, 6.61, 6.95], "O80": [3.76, 2.1, 5.97], "O81": [2.59, 3.41, 7.87], "O84": [7.13, 8.0, 6.87], "O85": [5.54, 2.33, 3.7], "O89": [1.95, 0.17, 5.54], "Zn93": [10.2, 3.3, 5.59], "Zn100": [1.29, 10.27, 3.67], "Zn102": [9.96, 1.13, 3.17]}}, {"charge": "0", "unpaired_electrons": 1, "carriers": "on or beside the defect", "formation_energy_in_r2scan_ev": 3.66, "bonds_of_the_added_Os": "O at 1.95, O at 2.05, O at 2.10, O at 2.12, O at 2.14, O at 2.21 Å", "atoms_with_most_spin": [{"atom": "Os105", "spin": 0.78}], "other_minima": [{"uncorrected_energy_over_this_in_hse06_ev": 0.26, "unpaired_electrons": 3, "carriers": "some away from the defect"}, {"uncorrected_energy_over_this_in_hse06_ev": 0.9, "unpaired_electrons": 3}], "unpaired_electrons_tried_in_either_method": [1, 3, 5], "starts": {"HSE06": 4, "r²SCAN": 16}, "largest_force_ev_per_angstrom": 0.011}, {"charge": "−1", "unpaired_electrons": 0, "carriers": "on or beside the defect", "formation_energy_in_r2scan_ev": 6.47, "correction_included_in_hse06_ev": 0.09, "bonds_of_the_added_Os": "O at 2.02, O at 2.14, O at 2.16, O at 2.17, O at 2.19, O at 2.32 Å", "other_minima": [{"uncorrected_energy_over_this_in_hse06_ev": -0.42, "unpaired_electrons": 2, "carriers": "some away from the defect"}, {"uncorrected_energy_over_this_in_hse06_ev": 0.52, "unpaired_electrons": 4, "carriers": "some away from the defect"}], "unpaired_electrons_tried_in_either_method": [0, 2, 4], "starts": {"HSE06": 3, "r²SCAN": 12}, "largest_force_ev_per_angstrom": 0.034, "relaxed_positions_of_atoms_that_moved_over_0.15_angstrom": {"Ga3": [3.78, 1.09, 4.61], "O32": [6.13, 5.85, 4.48], "O39": [5.09, -0.12, 4.54], "O64": [6.03, 8.6, 4.12], "O66": [0.11, 1.25, 7.83], "O84": [7.13, 8.15, 6.87], "O88": [1.12, 3.88, -0.1], "O89": [2.26, 0.18, 5.44], "Zn91": [2.27, 2.66, 9.49]}}]}